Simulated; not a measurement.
{"material": "amorphous Hf₆₀Al₄₀ oxynitride with 41% N", "family": "amorphous high-κ oxides", "design": {"base": "Al", "second": "Hf", "second_percent": 60, "third": null, "third_percent": 0, "fourth": null, "fourth_percent": 0, "nitrogen": 41}, "nominal_atomic_percent": {"Al": 16.04, "Hf": 24.06, "N": 24.56, "O": 35.34}, "method": "One cell of this glass, which learned potentials quenched from the melt and DFT then relaxed. One cell's values scatter about the glass's. Springs kept the hot anions from pairing. So fast a quench leaves more disorder than a real glass has, and the composition may really crystallise or unmix. VASP then calculated the cells in r²SCAN+rVV10 at one k-point, without spin. A cell counts as relaxed if no force is over 0.15 eV/Å. A learned potential proposes how the ions follow a strain or a field, and directions in which it slides are pinned. That can leave one cell's modulus a fifth too high. The moduli are Voigt's averages, an upper bound. Neighbours are counted within 1.32 times the cation's usual distance to its three nearest anions, and their means are over the cations. The mean bond length averages each kind of bond's median. The formation energy is from the elements' crystals and molecules, whose runs had their own cutoff and k-meshes, with no correction. The electrons' responses are plain r²SCAN's. The spectrum is of independent electrons on a finer mesh, with the empty bands raised by HSE06's shift. Tauc's line is fitted where α is 30,000 to 200,000 per cm, and no gap is given where it ends well below the cells' lowest transitions. The index is at 633 nm, from ε∞ in a finite field, with that spectrum's dispersion.", "check_against_measurements": {"summary": "Against measurements on dense films and bulk glasses of oxides and oxynitrides, this method's mean error, and its root-mean-square error in a change, were: density 1% low and 5% (45 cases); Young's modulus 18% low and 21% (29 cases); index 1% high and 3% (34 cases); dielectric constant κ 3% low and 37% (76 cases); Tauc gap 13% low and 23% (31 cases, and 1 with no value). Over amorphous materials of all sorts, they were 1% high and 2% for 50 bond lengths, and 1% high and 13% for 53 coordination numbers. No formation energy or thermal conductivity was compared.", "properties": {"density": {"bar": "met", "least_change_taken_as_resolved": "12%"}, "Young's modulus": {"bar": "missed, with an error in a change of 21% (23% among films), against a bar of 11% and 64% for predicting no change", "least_change_taken_as_resolved": "26%"}, "refractive index": {"bar": "missed, with an error in a change of 4.1% among films, against a bar of 3.5% and 19% for predicting no change", "least_change_taken_as_resolved": "7%"}, "dielectric constant κ": {"bar": "missed, with an error in a change of 37% (45% among films), against a bar of 15% and 90% for predicting no change", "least_change_taken_as_resolved": "57%"}, "Tauc gap": {"bar": "missed, with an error in a change of 23%, against a bar of 9% and 39% for predicting no change", "least_change_taken_as_resolved": "26%"}, "mean bond length": {"bar": "missed, with an error in a change of 2.7% among films, against a bar of 2% and 22% for predicting no change", "least_change_taken_as_resolved": "4%"}, "mean coordination number": {"bar": "missed, with an error in a change of 13% (15% among films), against a bar of 10% and 69% for predicting no change", "least_change_taken_as_resolved": "17%"}}}, "atoms_in_the_cell": {"Al": 16, "Hf": 24, "N": 24, "O": 36}, "density_g_per_cm3": 7.541, "youngs_modulus_gpa": 157.756, "mean_coordination": 5.15, "mean_bond_length_angstrom": 2.033, "formation_energy_ev_per_atom": -2.677, "bulk_modulus_gpa": 132.763, "shear_modulus_gpa": 60.584, "failures": [], "structure_from_the_learned_potential": {"cubic_cell_side_angstrom": 10.763, "positions_angstrom": {"Al": [[0.318, 4.061, 0.501], [9.408, 9.679, 10.192], [0.266, 9.519, 7.526], [10.392, 8.414, 1.949], [8.625, 5.846, 0.007], [6.456, 3.642, 6.334], [8.489, 3.272, 1.274], [3.528, 3.364, 1.962], [1.377, 0.385, 9.278], [4.611, 3.626, 8.123], [4.159, 0.525, 2.413], [2.323, 3.702, 9.599], [7.595, 2.988, 9.323], [5.24, 5.166, 4.251], [4.993, 2.059, 10.574], [1.041, 1.557, 5.512]], "Hf": [[2.751, 4.763, 6.209], [6.88, 0.232, 8.269], [8.236, 6.038, 7.251], [9.059, 9.069, 4.621], [7.976, 6.129, 3.886], [3.722, 6.789, 9.081], [0.278, 6.721, 9.565], [7.018, 0.138, 0.72], [0.241, 6.571, 4.814], [2.153, 6.213, 1.628], [6.484, 7.878, 9.833], [3.466, 9.76, 6.506], [6.607, 2.456, 3.472], [10.34, 3.034, 8.458], [5.289, 8.194, 3.01], [3.073, 8.903, 0.483], [5.487, 7.345, 6.043], [6.071, 5.227, 1.09], [0.213, 3.63, 3.688], [1.76, 9.594, 3.733], [6.299, 10.305, 5.062], [9.529, 0.878, 2.694], [8.927, 1.201, 5.917], [3.722, 2.156, 4.753]], "N": [[1.921, 3.176, 5.068], [4.559, 3.239, 6.323], [0.6, 4.584, 9.409], [6.532, 1.535, 9.846], [10.276, 3.028, 1.823], [4.628, 8.596, 9.97], [8.161, 0.079, 4.08], [7.36, 2.442, 5.34], [5.248, 0.891, 3.834], [7.6, 9.641, 9.658], [3.245, 4.874, 8.259], [6.027, 6.269, 3.01], [4.534, 8.921, 4.903], [10.626, 9.922, 3.093], [10.342, 1.815, 4.395], [2.166, 7.126, 10.374], [2.245, 4.208, 0.84], [7.666, 1.734, 1.878], [7.611, 4.324, 0.005], [9.478, 7.463, 3.259], [6.968, 8.263, 4.681], [4.683, 3.648, 3.477], [2.428, 0.331, 5.13], [6.706, 5.424, 5.643]], "O": [[2.962, 1.809, 2.561], [5.256, 5.988, 10.118], [3.876, 7.096, 1.842], [3.466, 9.666, 2.433], [9.084, 10.556, 0.903], [3.875, 2.627, 9.378], [2.049, 10.415, 10.67], [8.238, 1.71, 7.888], [1.407, 8.096, 2.041], [10.478, 10.425, 9.013], [9.66, 4.907, 4.405], [7.37, 6.912, 0.647], [4.038, 6.019, 5.233], [0.326, 7.866, 8.006], [10.161, 8.248, 0.154], [3.869, 7.847, 7.312], [6.287, 9.363, 1.81], [9.01, 4.277, 7.537], [7.734, 10.295, 6.56], [6.57, 7.272, 7.827], [5.175, 10.701, 6.995], [9.278, 2.641, 10.049], [4.852, 0.655, 0.838], [10.269, 5.699, 0.722], [9.211, 7.092, 5.877], [6.4, 3.822, 8.151], [10.229, 9.989, 6.049], [4.964, 3.461, 0.886], [0.999, 5.603, 6.325], [1.451, 8.184, 5.021], [7.599, 4.316, 2.642], [1.915, 10.238, 7.801], [0.022, 1.735, 6.946], [1.32, 5.525, 3.37], [8.878, 6.535, 9.157], [1.361, 2.131, 9.29]]}}, "structure_relaxed_by_dft": {"cubic_cell_side_angstrom": 10.741, "positions_angstrom": {"Al": [[0.379, 4.084, 0.542], [9.393, 9.647, 10.167], [0.274, 9.525, 7.51], [10.36, 8.412, 1.948], [8.678, 5.844, 0.052], [6.393, 3.645, 6.303], [8.565, 3.097, 1.027], [3.547, 3.361, 1.933], [1.375, 0.372, 9.302], [4.534, 3.579, 8.084], [4.158, 0.521, 2.373], [2.307, 3.701, 9.591], [7.593, 3.046, 9.187], [5.212, 5.176, 4.217], [4.99, 2.035, 10.515], [1.042, 1.575, 5.49]], "Hf": [[2.722, 4.758, 6.178], [6.882, 0.231, 8.237], [8.184, 6.018, 7.287], [9.028, 9.055, 4.646], [7.941, 6.12, 3.887], [3.761, 6.764, 9.072], [0.305, 6.721, 9.525], [7.008, 0.131, 0.687], [0.213, 6.565, 4.837], [2.113, 6.22, 1.634], [6.508, 7.833, 9.869], [3.464, 9.75, 6.519], [6.622, 2.504, 3.413], [10.308, 2.962, 8.511], [5.269, 8.198, 3.003], [3.097, 8.88, 0.492], [5.457, 7.324, 6.039], [6.116, 5.174, 1.116], [0.188, 3.643, 3.667], [1.762, 9.575, 3.737], [6.273, 10.32, 5.047], [9.519, 0.857, 2.689], [8.908, 1.23, 5.887], [3.716, 2.15, 4.716]], "N": [[1.921, 3.183, 5.019], [4.502, 3.256, 6.277], [0.569, 4.551, 9.414], [6.54, 1.547, 9.786], [10.274, 3.027, 1.801], [4.633, 8.565, 9.921], [8.152, 0.093, 4.071], [7.318, 2.454, 5.312], [5.259, 0.898, 3.779], [7.596, 9.617, 9.626], [3.201, 4.856, 8.245], [5.991, 6.28, 2.992], [4.515, 8.935, 4.913], [10.609, 9.89, 3.113], [10.326, 1.819, 4.368], [2.194, 7.11, 10.347], [2.276, 4.22, 0.835], [7.663, 1.713, 1.831], [7.658, 4.323, 10.715], [9.488, 7.444, 3.294], [6.938, 8.257, 4.652], [4.671, 3.661, 3.44], [2.42, 0.339, 5.136], [6.676, 5.428, 5.639]], "O": [[2.972, 1.808, 2.533], [5.291, 5.971, 10.128], [3.834, 7.101, 1.857], [3.479, 9.64, 2.451], [9.077, 10.483, 0.921], [3.83, 2.59, 9.355], [2.041, 10.392, 10.698], [8.242, 1.698, 7.845], [1.401, 8.105, 2.026], [10.454, 10.42, 8.997], [9.602, 4.893, 4.419], [7.411, 6.875, 0.708], [4.018, 6.018, 5.221], [0.334, 7.864, 7.964], [10.172, 8.225, 0.136], [3.857, 7.832, 7.292], [6.269, 9.297, 1.73], [8.828, 4.218, 7.78], [7.735, 10.27, 6.523], [6.542, 7.224, 7.835], [5.17, 10.727, 6.967], [9.2, 2.5, 10.073], [4.85, 0.625, 0.795], [10.349, 5.738, 0.746], [9.157, 7.071, 5.908], [6.3, 3.8, 8.11], [10.222, 10.01, 6.041], [4.996, 3.425, 0.863], [0.945, 5.544, 6.341], [1.439, 8.166, 5.033], [7.533, 4.331, 2.654], [1.917, 10.238, 7.814], [0.026, 1.808, 6.915], [1.305, 5.52, 3.397], [8.862, 6.562, 9.168], [1.333, 2.115, 9.326]]}}, "run_times": ["melt and quench on the learned potential PET-MAD-S 1.6 (with VASP's single points, to correct its pressure), 6 runs (97 to 102 atoms): 3,727 to 9,077 s each on 4 vCPUs (AMD EPYC, Intel Xeon).", "r²SCAN+rVV10 relaxation in VASP, 6 runs (97 to 102 atoms): 206 to 553 s each on 16 vCPUs (AMD EPYC, Intel Xeon).", "r²SCAN response to a field in VASP, 4 runs (97 to 102 atoms): 1,085 to 1,887 s each on 16 vCPUs (AMD EPYC).", "r²SCAN+rVV10 force constants in VASP, 4 runs (97 to 102 atoms): 573 to 1,313 s each on 16 vCPUs (AMD EPYC, Intel Xeon).", "r²SCAN+rVV10 elastic constants in VASP, 6 runs (97 to 102 atoms): 691 to 1,344 s each on 16 vCPUs (AMD EPYC, Intel Xeon).", "HSE06 levels in VASP, 4 runs (97 to 102 atoms): 192 to 241 s each on 16 vCPUs (AMD EPYC, Intel Xeon).", "r²SCAN optical spectrum in VASP, 4 runs (97 to 102 atoms): 627 to 739 s each on 16 vCPUs (AMD EPYC)."]}